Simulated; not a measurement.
{"formula": "ZrWMoO8", "space_group": "P3m1", "property": "dielectric response", "method": {"name": "r²SCAN perturbation theory for the field, and r²SCAN+rVV10 finite displacements for the vibrations, at 0 K", "program": "dft", "known_error": "In our tests against measurements, in r²SCAN, electronic permittivities under 5, in transition metals' compounds, were typically 10% off (4 crystals), and static ones under 20 were 4% off (85, mostly measured at room temperature)."}, "notes": ["The indices and the reflectance, at normal incidence, hold well below the gap and above the vibrations, and the polarisability is by Clausius and Mossotti's relation. A single permittivity is a mean over directions, and the single index and the reflectance follow from the mean electronic permittivity. The principal indices are listed lowest first, and the birefringence is their spread.", "Tensors have x along a and y in the plane of a and b, and a Born tensor is that of the atom at its site's listed position, with a row for each direction of the field. An element's sites are numbered in the structure's order.", "The listed frequencies are harmonic, at Γ and transverse, with each degenerate set given once. Stability away from Γ wasn't calculated.", "The values leave out spin–orbit coupling.", "The remaining notes are on the crystal's structure and ground state.", "In a wide-gap oxide of Ti, V, Nb, Ta, Mo or W, the gap in r²SCAN+rVV10 is typically 0 to 15% below the measured edge of absorption, by our tests."], "caution": "Some of these results are doubtful; see the notes after them.", "values": {"static_permittivity": 11.2, "electronic_permittivity": 3.8, "ionic_permittivity": 7.39, "refractive_index": 1.95, "principal_refractive_indices": [1.85, 1.999, 1.999], "birefringence": 0.149, "reflectance_below_the_gap": 0.104, "electronic_polarisability_Å3_per_formula_unit": 19.3, "static_permittivity_tensor": [[13.6, 0, 0], [0, 13.6, 0], [0, 0, 6.32]], "electronic_permittivity_tensor": [[3.99, 0, 0], [0, 3.99, 0], [0, 0, 3.42]], "born_charges_e": [{"site": "Zr", "mean": 7.3, "tensor": [[8.06, 0, 0], [0, 8.06, 0], [0, 0, 5.79]]}, {"site": "W", "mean": 4.55, "tensor": [[4.87, 0, 0], [0, 4.87, 0], [0, 0, 3.9]]}, {"site": "Mo", "mean": 4.68, "tensor": [[5.06, 0, 0], [0, 5.06, 0], [0, 0, 3.91]]}, {"site": "O1", "mean": -1.24, "tensor": [[-0.68, 0, 0], [0, -0.68, 0], [0, 0, -2.36]]}, {"site": "O2", "mean": -1.22, "tensor": [[-0.63, 0, 0], [0, -0.63, 0], [0, 0, -2.4]]}, {"site": "O3", "mean": -2.31, "tensor": [[-3.62, 1.56, -1.52], [1.56, -1.82, 0.88], [-1.23, 0.71, -1.49]]}, {"site": "O4", "mean": -2.38, "tensor": [[-3.81, 1.67, -1.61], [1.67, -1.87, 0.93], [-1.22, 0.7, -1.46]]}], "infrared_active_frequencies_cm-1": [27, 140, 151, 156, 220, 229, 288, 311, 328, 344, 345, 359, 756, 781, 890, 952, 1003, 1038], "permittivity_that_each_adds": [0.01, 0.15, 0.0, 0.0, 4.34, 0.12, 0.03, 0.57, 0.0, 0.18, 0.0, 0.1, 1.36, 0.24, 0.28, 0.0, 0.0, 0.0], "other_optical_frequencies_cm-1": [111, 171], "highest_polar_longitudinal_frequency_cm-1": 1039}, "structure": {"cell": {"a": 5.938, "c": 5.476}, "sites": [["Zr", "1a", 0, 0, 0], ["W", "1b", "1/3", "2/3", 0.3131], ["Mo", "1c", "2/3", "1/3", 0.689], ["O", "1b", "1/3", "2/3", 0.6272], ["O", "1c", "2/3", "1/3", 0.3783], ["O", "3d", 0.1671, 0.8329, 0.2132], ["O", "3d", 0.832, 0.168, 0.7893]], "relaxed_in": "r²SCAN+rVV10", "starting_structure": "a calculated one from the Materials Project"}, "ground_state": {"method": "r²SCAN+rVV10", "program": "dft", "energy_above_hull_meV_per_atom": 58, "magnetic_order": "none"}, "notes_on_the_results": {"notes": ["Of the 7.39 that the ions add to the mean permittivity, 4.34 comes from the vibration at 220 cm⁻¹ (kinetic energy 64% Zr and 35% O) and 1.36 from that at 756 cm⁻¹ (80% O and 18% Mo). The lowest vibration that adds 0.1 or more is at 140 cm⁻¹ (87% O), and adds 0.15. The polar vibrations' mean frequency, weighted by what each adds and taken over inverse squares, is 257 cm⁻¹. That leaves out those under 140 cm⁻¹, which together add only 0.01.", "The lowest optical vibration's kinetic energy is 84% O, and the highest one's 100% O.", "The lowest vibration at Γ, at 27 cm⁻¹, is too near zero to tell whether the crystal would distort.", "In this method a strain lowers the structure's energy, so it is mechanically unstable, and these values are for it undistorted.", "The remaining notes are on the crystal's structure and ground state.", "The crystal's relaxation moved far from the starting structure.", "Another structure of this formula, one from the Materials Project in space group R3, lies 19 meV per atom below the crystal."]}, "run_times": {"this_property": ["r²SCAN+rVV10 finite-difference Γ-point phonons with their ground state (11 atoms, 80 k-points): 33 s on 16 vCPUs (AMD EPYC).", "r²SCAN DFPT permittivity and Born charges with their ground state (11 atoms, 80 k-points, further k-points of its own for the field's response): 12 s on 16 vCPUs (AMD EPYC).", "Together these used 12 vCPU-minutes."]}}